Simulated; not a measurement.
{"formula": "SrO", "space_group": "Fm-3m", "property": "the band gap as a Kohn–Sham gap plus an explicit derivative discontinuity", "method": {"name": "the GLLB-SC potential, starting from the crystal as relaxed in r²SCAN", "program": "GPAW 26.7.0", "run_in": "GLLB-SC", "in_general": "Kuisma and colleagues' potential (2010) models exact exchange, and jumps when an electron is added. It runs self-consistently on the ground state's structure, in any antiferromagnetic order, without spin–orbit coupling. Against measured gaps (Tran and Blaha's list, 2017), at measured cells, ours err by 0.35 eV without bias for 29 common s–p semiconductors. They average 0.8 eV too high for 19 wide-gap insulators, and 0.9 too low for four copper(I) compounds. GPAW gives the levels and the discontinuity, and our own scripts find the band edges. Any check in JDFTx uses pseudopotentials from an atomic solver of our own, since it can't read GPAW's files."}, "values": {"band_gap_in_GLLB-SC_in_eV": 6.96, "excess_of_the_least_direct_gap_over_the_band_gap_in_GLLB-SC_in_eV": 0.03}, "structure": {"cell": {"a": 5.16}, "sites": [["Sr", "4a", 0, 0, 0], ["O", "4b", 0.5, 0.5, 0.5]], "relaxed_in": "r²SCAN", "starting_structure": "a measured one from the Crystallography Open Database"}, "notes_on_the_results": {"notes": ["Band gap in GLLB-SC, by GPAW, on the structure that r²SCAN gave: 6.96 eV, indirect, from Γ to X. The least direct gap is 6.99 eV, at X.", "The Kohn–Sham levels lie 5.00 eV apart, and the derivative discontinuity raises the empty ones by 1.96 eV.", "Band gap in r²SCAN itself, by our DFT code in the ground state: 3.80 eV, indirect, from Γ to X."]}, "run_times": {"this_calculation": ["GPAW, GLLB-SC ground state and band-edge search (2 atoms, 7×7×7 k-mesh): 15 s on 16 vCPUs (AMD EPYC)."]}}